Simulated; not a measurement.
{"formula": "MgCdCr4O8", "space_group": "F-43m", "property": "magnetic ground state among collinear orders", "method": {"name": "r²SCAN+U (U = 1 eV on Cr)", "program": "dft", "known_error": "On oxides and halides with a U in our tests, it told rightly whether a magnet has a net moment or is an antiferromagnet in 158 of 184, missed measured ordered moments by 0.3 μB on average, and gave an order to 10 of 11 that really have none. Its competing phases and elements may have used any of our builds. Put on one zero, their energies agreed within 0.13 meV per atom in nine of ten, but about one magnetic run in fifty ended in another state."}, "notes": ["The moments are spins alone, and a site's is that within a sphere whose radius is about 0.4 of its atom's shortest bond.", "In our tests on oxides, the gap in r²SCAN with a U missed measured ones by 0.5 eV on average, and was about as often too wide as too narrow."], "caution": "Some of these results are doubtful; see the notes after them.", "structure": {"cell": {"a": 8.493}, "sites": [["Mg", "4a", 0, 0, 0], ["Cd", "4c", 0.25, 0.25, 0.25], ["Cr", "16e", 0.6257, 0.6257, 0.6257], ["O", "16e", 0.3935, 0.3935, 0.3935], ["O", "16e", 0.8637, 0.8637, 0.8637]], "relaxed_in": "r²SCAN+U (U = 1 eV on Cr)", "starting_structure": "a calculated one, made by putting other elements into a structure from the Materials Project or the Crystallography Open Database and relaxing it with the learned potential PET-OMat"}, "values": {"magnetic_order": "antiferromagnetic", "kind_of_order_is_decided_in_this_method": true, "net_moment_μB_per_formula_unit": 0.0, "site_moments_μB": {"Cr": [2.45, -2.45]}, "list_of_orders": [{"order": "the ground state's order (spins opposed in 1/3 of the Cr–Cr pairs at 3.01 Å and 2/3 at 5.21 Å)", "energy_meV_per_magnetic_atom": -11.0}, {"order": "spins opposed in 1/4 of the Cr–Cr pairs at 3.01 Å and half at 5.21 Å", "energy_meV_per_magnetic_atom": -8.0}, {"order": "spins opposed in 2/3 of the Cr–Cr pairs at 3.01 Å and 1/3 at 5.21 Å", "energy_meV_per_magnetic_atom": -7.6}, {"order": "spins opposed in 2/3 of the Cr–Cr pairs at 3.01 Å and 2/3 at 5.21 Å", "energy_meV_per_magnetic_atom": -5.7}, {"order": "parallel spins", "energy_meV_per_magnetic_atom": 0}]}, "ground_state": {"method": "r²SCAN+U", "program": "dft", "energy_above_hull_meV_per_atom": 12}, "notes_on_the_results": {"notes": ["By their coarse meshes of k-points, the list's energies can be several meV off.", "Spins are opposed in 2/3 of the Cr–Cr pairs at 2.99 Å and in none at 3.02 Å. The spins form (100) layers 2.1 Å apart, two up and two down.", "This is the lowest state found from eight collinear starts. The list's distances and energies, per Cr, are from rougher runs with fewer k-points, on the structure relaxed from parallel spins. With the two compared states relaxed and with the full k-points, this state lies 13.2 meV per Cr below parallel spins. The list leaves out further states, from −4.4 up.", "In its magnetic order, a distortion strains the crystal by up to 0.4% and shifts atoms by up to 0.01 Å, which is averaged out in the structure that is given."]}}